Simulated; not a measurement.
{"formula": "TlBr", "space_group": "Pm-3m", "property": "relaxed structure and ground state", "method": {"name": "r²SCAN+rVV10", "program": "dft", "spin_orbit_shift_from": {"band gap": "r²SCAN+rVV10+SOC", "formation energy": "r²SCAN+rVV10+SOC"}, "in_general": "The crystal is relaxed with density functional theory in a plane-wave PAW code, using r²SCAN+rVV10, with spin. That is r²SCAN, a meta-GGA functional, with the nonlocal rVV10 term for dispersion forces. DFT starts from a learned potential's guess (PET-MAD or PET-OMat) where that lies near the starting structure, and from the starting structure too where the guess goes far. A few collinear magnetic orders are tried wherever a moment survives, and the relaxation keeps the starting symmetry unless such an order lowers it. All this is at 0 K, for perfectly ordered crystals, without zero-point energy, spin–orbit coupling or a Hubbard U."}, "values": {"volume_Å3_per_atom": 30.73, "density_g_per_cm3": 7.68, "formation_energy_eV_per_atom": -0.954, "cohesive_energy_eV_per_atom": 2.87, "band_gap_eV": 2.18, "least_direct_gap_eV": 2.18, "formation_energy_with_spin_orbit_eV_per_atom": -0.868, "band_gap_with_spin_orbit_eV": 1.42, "magnetic_order": "none"}, "structure": {"cell": {"a": 3.946}, "sites": [["Tl", "1a", 0, 0, 0], ["Br", "1b", 0.5, 0.5, 0.5]], "relaxed_in": "r²SCAN+rVV10", "starting_structure": "a measured one from the Crystallography Open Database", "before_relaxation": {"space_group": "Pm-3m", "cell": {"a": 3.98}, "sites": [["Tl", "1a", 0, 0, 0], ["Br", "1b", 0.5, 0.5, 0.5]]}}, "measured": ["Measured at an unlisted temperature: a = 3.980 Å (Wyckoff, Crystal Structures, volume 1, 1963; COD 9008825). The relaxed volume is 2.5% smaller."], "notes_on_the_results": {"notes": ["Relaxed TlBr: space group Pm-3m, 2 atoms in the primitive cell, 30.73 Å³ per atom, 7.68 g/cm³", "Neighbours: Tl has 8 Br at 3.42 Å [TlBr₈ cube]. Br has 8 Tl at 3.42 Å. The shortest Tl–Tl distance is 3.95 Å.", "Formation energy: −0.954 eV per atom, from hcp Tl (space group P6_3/mmc) and solid Br₂ (space group Cmce).", "Magnetism: no moments survive from a start with parallel spins.", "Band gap (r²SCAN+rVV10): 2.18 eV, direct, at X.", "Band gap in r²SCAN+rVV10, with spin–orbit coupling: 1.42 eV, against 2.18 eV without it. With it the least direct gap is 1.96 eV.", "In r²SCAN+rVV10 the coupling raises the formation energy by 0.086 eV per atom, to −0.868."]}, "run_times": {"this_calculation": ["r²SCAN+rVV10 single point, 2 runs (2 atoms): 1 s (5×5×5 k-mesh) and 3 s (128 k-points, spin-polarised) on 4 vCPUs (Intel Xeon).", "r²SCAN+rVV10 relaxation, 2 runs (2 atoms): 6 s (128 k-points, 5 steps) and 6 s (686 k-points, 4 steps) on 4 vCPUs (Intel Xeon).", "r²SCAN+rVV10 single point with band energies, 2 runs (2 atoms, 128 k-points): 1 s (bands at 6 k-points) and 2 s (bands at 45 k-points) on 4 vCPUs (Intel Xeon).", "r²SCAN+rVV10+SOC single point with band energies, 2 runs (2 atoms, 5×5×5 k-mesh): 5 s (bands at 9 k-points) and 10 s (with a search for the band edges over many further k-points) on 4 vCPUs (Intel Xeon).", "Together these used 2.3 vCPU-minutes."]}}